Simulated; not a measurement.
{"formula": "Ba2Ga3Al", "space_group": "Fmmm", "property": "plasma frequency and Fermi velocity", "method": {"name": "r²SCAN", "program": "The DFT code and BoltzTraP2 26.3.1", "known_error": "In our tests on 28 metals, its plasma frequencies missed the measured ones by 13% in the median and were mostly too high, most of all in the magnets Fe and FeSn, at 1.7 and 2.6 times the measured."}, "notes": ["BoltzTraP2 interpolated the bands from 5449 irreducible k-points. The sums over the Fermi surface are at 300 K, without spin–orbit coupling. The plasma frequency is Drude's, unscreened. All electrons are taken to have one mean free path λ, which isn't calculated. Correlations that make electrons heavier are left out."], "structure": {"cell": {"a": 8.879, "b": 10.338, "c": 15.399}, "sites": [["Ba", "8f", 0.25, 0.25, 0.25], ["Ba", "8h", 0, 0.2468, 0], ["Ga", "8i", 0, 0, 0.1658], ["Ga", "16n", 0.2486, 0, 0.0826], ["Al", "8i", 0, 0, 0.3336]], "relaxed_in": "r²SCAN", "starting_structure": "a calculated one from the Alexandria database"}, "values": {"plasma_frequency_eV": 2.61, "rms_fermi_velocity_1e5_m_per_s": 3.53, "resistivity_times_mean_free_path_1e-16_ohm_m2": 28.5, "lowest_plasma_frequency_eV": 1.52, "highest_plasma_frequency_eV": 3.07, "resistivity_times_mean_free_path_along_best_axis_1e-16_ohm_m2": 21.2, "resistivity_times_mean_free_path_along_worst_axis_1e-16_ohm_m2": 76.6}, "ground_state": {"method": "r²SCAN", "program": "dft", "energy_above_hull_meV_per_atom": 13, "magnetic_order": "none"}, "notes_on_the_results": {"notes": ["The plasma frequency is 3.07 eV along a, 2.95 along c and 1.52 along b, with a root mean square of 2.61. On their own k-mesh, these sums have 0.62 states per eV and atom at the Fermi level.", "The resistivity times λ is 21.2 × 10⁻¹⁶ Ω m² along a, 22.2 along c and 76.6 along b, with a harmonic mean of 28.5."]}, "run_times": {"this_property": ["r²SCAN single point with band energies, 13 runs (12 atoms, 147 k-points): from 9 s (bands at 50 k-points) to 1.9 min (bands at 1,915 k-points) on 16 vCPUs (AMD EPYC), summing to 11 min.", "BoltzTraP2, band interpolation and Boltzmann transport, 5 runs (12 atoms, 8 bands): from 3 s (50 irreducible k-points) to 33 s (1,915 irreducible k-points) on 4 vCPUs (AMD EPYC), summing to 51 s.", "BoltzTraP2, band interpolation and Boltzmann transport (12 atoms, 8 bands, 5,449 irreducible k-points): 2.4 min on 32 vCPUs (AMD EPYC).", "Together these used 4.1 vCPU-hours."]}}